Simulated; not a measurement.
{"formula": "Rh6Sn4B", "space_group": "P6_3/mmc", "property": "Raman spectrum", "method": {"name": "harmonic modes at Γ, from force constants by perturbation theory in r²SCAN", "program": "The DFT code, with our own scripts for the modes and their symmetries", "known_error": "In our tests on 8 metals, half of 23 measured Raman lines were met within 2.1%, but three were 13 to 15% off; none of those crystals had an imaginary mode at Γ."}, "notes": ["Only a few kinds of bond are examined in naming a mode's motion, so it may also stretch others.", "The lines' areas aren't calculated.", "The k-points can move a metal's low modes far: in our tests a denser mesh raised one by half in one metal, and made a large imaginary one real in another.", "The values leave out spin–orbit coupling."], "caution": "Some of these results are doubtful; see the notes after them.", "values": {"lines_allowed_by_symmetry": 13, "strongest_line_cm-1": null, "strongest_line_percent_of_area": null, "strongest_line_efficiency_1e-9_per_cm_per_sr": null, "total_efficiency_1e-9_per_cm_per_sr": null, "lines": [{"frequency_cm-1": 71, "symmetry": "E2g", "kinetic_energy_and_motion": "Sn 53%, Rh 47%"}, {"frequency_cm-1": 78, "symmetry": "E1g", "kinetic_energy_and_motion": "Rh 76%, Sn 24%; turns Rh₆B groups"}, {"frequency_cm-1": 98, "symmetry": "E2g", "kinetic_energy_and_motion": "Sn 60%, Rh 40%"}, {"frequency_cm-1": 106, "symmetry": "E2g", "kinetic_energy_and_motion": "Sn 67%, Rh 33%"}, {"frequency_cm-1": 106, "symmetry": "E1g", "kinetic_energy_and_motion": "Rh 60%, Sn 40%"}, {"frequency_cm-1": 113, "symmetry": "A1g", "kinetic_energy_and_motion": "Sn 97%"}, {"frequency_cm-1": 144, "symmetry": "E2g", "kinetic_energy_and_motion": "Sn 71%, Rh 29%"}, {"frequency_cm-1": 152, "symmetry": "E1g", "kinetic_energy_and_motion": "Rh 69%, Sn 31%"}, {"frequency_cm-1": 166, "symmetry": "E2g", "kinetic_energy_and_motion": "Rh 56%, Sn 44%"}, {"frequency_cm-1": 184, "symmetry": "A1g", "kinetic_energy_and_motion": "Rh 97%; bends Rh₆B groups"}, {"frequency_cm-1": 215, "symmetry": "E1g", "kinetic_energy_and_motion": "Rh 95%"}, {"frequency_cm-1": 220, "symmetry": "E2g", "kinetic_energy_and_motion": "Rh 95%"}, {"frequency_cm-1": 281, "symmetry": "A1g", "kinetic_energy_and_motion": "Rh 100%; stretches Rh–B symmetrically"}], "optical_modes_by_where_symmetry_allows_them": {"Raman": "3A1g + 4E1g + 6E2g", "infrared": "5A2u + 6E1u", "neither Raman nor infrared": "A1u + A2g + 5B1g + B1u + B2g + 4B2u + 5E2u"}}, "structure": {"cell": {"a": 5.614, "c": 13.752}, "sites": [["Rh", "12k", 0.1679, 0.3358, 0.0936], ["Sn", "2b", 0, 0, 0.25], ["Sn", "2c", "1/3", "2/3", 0.25], ["Sn", "4f", "1/3", "2/3", 0.5759], ["B", "2a", 0, 0, 0]], "relaxed_in": "r²SCAN", "starting_structure": "a measured one from the Crystallography Open Database"}, "ground_state": {"method": "r²SCAN", "program": "dft", "energy_above_hull_meV_per_atom": 0, "magnetic_order": "none"}, "notes_on_the_results": {"notes": ["In r²SCAN the crystal has no gap, so any laser would be in resonance.", "An imaginary frequency means that in r²SCAN the crystal would distort along that vibration. Moving the atoms along the vibration at 62i cm⁻¹ would lower the space group to P-31c.", "An imaginary mode, B2g at 62i cm⁻¹, isn't Raman-active, and so isn't among the lines.", "Its harmonic spectrum, by frozen waves, has a mode of 62i cm⁻¹ at Γ, so the crystal may distort at 0 K, and all of this is for the undistorted structure."]}, "run_times": {"this_property": ["r²SCAN DFPT Γ-point phonons with their ground state (22 atoms, 324 k-points): 2.0 h on 16 vCPUs (AMD EPYC)."]}}